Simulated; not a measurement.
{"formula": "Nb2Rh2GaSb", "space_group": "I-42d", "property": "piezoelectric response", "method": {"name": "r²SCAN, from the Berry phases and stresses of strained cells, the Born charges and the vibrations at Γ, at 0 K", "program": "dft", "known_error": "In our tests of r²SCAN on three crystals like wurtzite, d₃₃ was 2 to 20% from the measured one, and a soft crystal's coefficients, or those whose electrons' and atoms' parts largely cancel, can be much further off."}, "notes": ["The coefficients are the independent ones of one domain, in Voigt's notation, with x along a and y in the plane of a and b. e is for a held strain, and d for a free crystal. Both change sign in the inverted crystal.", "The values leave out spin–orbit coupling.", "The remaining notes are on the crystal's structure and ground state.", "In an intermetallic compound, boride, carbide or silicide of a transition metal, the gap in r²SCAN can be too wide as well as too narrow."], "values": {"largest_longitudinal_e_C_per_m2": 0.53, "largest_longitudinal_d_pC_per_N": 3.3, "largest_shear_d_pC_per_N": 6.0, "size_of_hydrostatic_d_pC_per_N": 0.0, "largest_longitudinal_g_mV_m_per_N": 11.8, "largest_thickness_coupling_k2_percent": 0.4, "largest_shear_thickness_coupling_k2_percent": 1.0, "largest_clamped_film_e31f_C_per_m2": 0.53, "largest_harvesting_figure_GPa": 1.0, "e_C_per_m2": {"e14": 0.44, "e36": 0.49}, "d_pC_per_N": {"d14": 5.5, "d36": 6.0}, "elastic_constants_GPa": {"C11": 256, "C12": 136, "C13": 135, "C33": 252, "C44": 80.1, "C66": 81.4}}, "structure": {"cell": {"a": 6.069, "c": 12.111}, "sites": [["Nb", "8c", 0, 0, 0.2441], ["Rh", "8d", 0.2461, 0.25, 0.125], ["Ga", "4a", 0, 0, 0], ["Sb", "4b", 0, 0, 0.5]], "relaxed_in": "r²SCAN", "starting_structure": "a calculated one from the Open Quantum Materials Database"}, "ground_state": {"method": "r²SCAN", "program": "dft", "energy_above_hull_meV_per_atom": 3, "magnetic_order": "none"}, "notes_on_the_results": {"notes": ["The longitudinal e is largest in size along (x, y, z) = (0.58, 0.58, 0.58), at +0.53 C/m². Of that, +0.44 comes from the electrons with the atoms held, and +0.09 from the atoms' shifts, to which the vibration at 229 cm⁻¹ (53% Rh, 25% Nb and 17% Sb, by kinetic energy) gives +0.25.", "A plate's most nearly longitudinal thickness vibration has a coupling k² of up to 0.4%, with the plate's normal along (x, y, z) = (0.58, 0.58, 0.58). Along it, the static permittivity with the cell held is 31.0, and the stiffness against stretching is 282 GPa. A shear thickness vibration's k² is up to 1.0%, with the normal along (x, y, z) = (0.70, 0.00, 0.71). Its motion is along (x, y, z) = (0.00, 1.00, 0.00), with an e of 0.47 C/m² in size and a stiffness at zero field of 80.7 GPa. The static permittivity along that normal is 31.0.", "In a film that its substrate holds in the plane, the transverse coefficient e₃₁,f, which is the charge on its faces for a stretch in the plane, is up to 0.53 C/m² in size, with the film's normal along (x, y, z) = (0.50, 0.50, 0.70). With that normal, e₃₁,f is −0.53 C/m² for a stretch along (x, y, z) = (0.71, −0.71, 0.00), against −0.36 for one across that. Of the −0.53, −0.43 comes from the electrons with the atoms held, and −0.10 from the atoms' shifts, to which the vibration at 239 cm⁻¹ (68% Rh, 17% Sb and 14% Nb, by kinetic energy) gives −0.17. The harvesting figure e₃₁,f²/ε is up to 1.0 GPa, with the normal along (x, y, z) = (0.50, 0.50, 0.70), where the film's relative permittivity is 31.1.", "In size, the largest longitudinal d is 3.3 pC/N, along (x, y, z) = (0.58, 0.58, 0.58). The largest voltage coefficient g of a plate with electrodes on its faces, which is d over the free crystal's permittivity, both along its normal, is 11.8 mV m/N, along (x, y, z) = (0.58, 0.58, 0.58). The largest shear coefficient of any cut is 6.0 pC/N in size, with the field along c, and the shear in the plane normal to the field. The crystal isn't polar, so an equal pressure on all sides gives no polarisation."]}, "run_times": {"this_property": ["r²SCAN DFPT Γ-point phonons, permittivity and Born charges with their ground state (12 atoms, 200 k-points, further k-points of its own for the field's response): 4.5 min on 16 vCPUs (Intel Xeon).", "r²SCAN single point with Berry-phase polarisation (12 atoms, 8×8×8 k-mesh): 59 s on 4 vCPUs (Intel Xeon).", "r²SCAN single point with Berry-phase polarisation, 4 runs (12 atoms, 8×8×8 k-mesh): 26 to 53 s each on 16 vCPUs (Intel Xeon), summing to 2.6 min.", "Together these used 2.0 vCPU-hours."]}}